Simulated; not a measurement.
{"material": "amorphous Al₃₇Sr₃₅Si₂₈ oxynitride with 15% N", "family": "silicate glasses and oxynitrides", "design": {"base": "Al", "second": "Sr", "second_percent": 35, "third": "Si", "third_percent": 28, "fourth": null, "fourth_percent": 0, "nitrogen": 15}, "nominal_atomic_percent": {"Al": 15.66, "N": 8.65, "O": 49.03, "Si": 11.85, "Sr": 14.81}, "method": "One cell of this glass, which learned potentials quenched from the melt and DFT then relaxed. One cell's values scatter about the glass's. Springs kept the hot anions from pairing. So fast a quench leaves more disorder than a real glass has, and the composition may really crystallise or unmix. VASP then calculated the cells in r²SCAN+rVV10 at one k-point, without spin. A cell counts as relaxed if no force is over 0.15 eV/Å. A learned potential proposes how the ions follow a strain or a field, and directions in which it slides are pinned. That can leave one cell's modulus a fifth too high. The moduli are Voigt's averages, an upper bound. Neighbours are counted within 1.32 times the cation's usual distance to its three nearest anions, and their means are over the cations. The mean bond length averages each kind of bond's median. The formation energy is from the elements' crystals and molecules, whose runs had their own cutoff and k-meshes, with no correction. The electrons' responses are plain r²SCAN's. The spectrum is of independent electrons on a finer mesh, with the empty bands raised by HSE06's shift. Tauc's line is fitted where α is 30,000 to 200,000 per cm, and no gap is given where it ends well below the cells' lowest transitions. The index is at 633 nm, from ε∞ in a finite field, with that spectrum's dispersion.", "check_against_measurements": {"summary": "Against measurements on dense films and bulk glasses of oxides and oxynitrides, this method's mean error, and its root-mean-square error in a change, were: density 1% low and 5% (45 cases); Young's modulus 18% low and 21% (29 cases); index 1% high and 3% (34 cases); dielectric constant κ 3% low and 37% (76 cases); Tauc gap 13% low and 23% (31 cases, and 1 with no value). Over amorphous materials of all sorts, they were 1% high and 2% for 50 bond lengths, and 1% high and 13% for 53 coordination numbers. No formation energy or thermal conductivity was compared.", "properties": {"density": {"bar": "met", "least_change_taken_as_resolved": "12%"}, "Young's modulus": {"bar": "missed, with an error in a change of 21% (23% among films), against a bar of 11% and 64% for predicting no change", "least_change_taken_as_resolved": "26%"}, "refractive index": {"bar": "missed, with an error in a change of 4.1% among films, against a bar of 3.5% and 19% for predicting no change", "least_change_taken_as_resolved": "7%"}, "dielectric constant κ": {"bar": "missed, with an error in a change of 37% (45% among films), against a bar of 15% and 90% for predicting no change", "least_change_taken_as_resolved": "45%"}, "Tauc gap": {"bar": "missed, with an error in a change of 23%, against a bar of 9% and 39% for predicting no change", "least_change_taken_as_resolved": "26%"}, "mean bond length": {"bar": "missed, with an error in a change of 2.7% among films, against a bar of 2% and 22% for predicting no change", "least_change_taken_as_resolved": "4%"}, "mean coordination number": {"bar": "missed, with an error in a change of 13% (15% among films), against a bar of 10% and 69% for predicting no change", "least_change_taken_as_resolved": "17%"}}}, "atoms_in_the_cell": {"Al": 15, "N": 9, "O": 48, "Si": 12, "Sr": 15}, "density_g_per_cm3": 3.58, "youngs_modulus_gpa": 89.332, "mean_coordination": 5.19, "mean_bond_length_angstrom": 2.182, "formation_energy_ev_per_atom": -2.917, "static_dielectric_constant": 10.108, "refractive_index": 1.723, "tauc_gap_ev": 4.807, "bulk_modulus_gpa": 72.469, "shear_modulus_gpa": 34.503, "electronic_dielectric_constant": 2.906, "hse06_gap_between_levels_at_gamma_ev": 4.173, "failures": [], "structure_from_the_learned_potential": {"cubic_cell_side_angstrom": 11.136, "positions_angstrom": {"Al": [[2.45, 0.305, 6.453], [6.78, 7.591, 5.058], [3.909, 2.322, 4.449], [2.536, 2.297, 1.497], [2.607, 9.047, 5.062], [6.568, 9.726, 10.233], [3.989, 7.304, 6.44], [8.172, 5.411, 7.32], [4.6, 6.648, 3.693], [9.663, 2.783, 7.701], [4.958, 9.922, 6.273], [3.619, 9.64, 8.554], [0.374, 3.386, 3.336], [2.13, 10.918, 11.068], [5.188, 4.787, 6.319]], "N": [[7.71, 1.956, 5.075], [3.533, 3.026, 2.817], [3.987, 5.755, 2.244], [8.334, 8.631, 4.499], [3.358, 8.221, 1.105], [8.12, 6.434, 5.775], [3.026, 8.611, 7.127], [9.257, 6.274, 0.425], [7.97, 8.513, 10.232]], "O": [[9.542, 4.382, 7.2], [1.399, 10.205, 5.726], [10.635, 10.832, 8.538], [4.076, 5.792, 7.222], [4.585, 3.813, 0.423], [5.616, 6.729, 0.268], [6.303, 10.223, 0.758], [3.191, 0.758, 0.924], [0.825, 0.832, 10.469], [6.113, 3.89, 2.398], [3.247, 5.826, 10.676], [10.933, 2.49, 8.885], [9.546, 11.104, 4.663], [6.571, 4.587, 7.368], [3.296, 7.275, 4.79], [4.45, 3.263, 5.89], [6.38, 10.964, 6.072], [2.055, 3.508, 0.157], [2.367, 9.959, 9.66], [5.638, 8.199, 6.337], [0.935, 2.098, 2.228], [8.267, 2.004, 8.41], [3.593, 3.603, 9.045], [7.113, 0.009, 9.272], [8.674, 4.096, 1.823], [10.069, 2.493, 3.847], [11.11, 4.734, 2.064], [10.101, 1.692, 6.4], [4.029, 10.031, 4.824], [10.789, 7.471, 5.372], [5.562, 5.748, 4.885], [5.182, 9.213, 9.223], [9.349, 6.297, 3.303], [0.75, 7.441, 1.657], [9.388, 9.95, 2.278], [6.64, 2.366, 10.397], [5.267, 1.246, 3.999], [10.468, 7.543, 9.472], [8.148, 6.09, 9.014], [2.555, 1.509, 5.207], [1.202, 9.973, 1.114], [1.677, 1.134, 7.807], [7.205, 10.882, 3.529], [1.138, 4.157, 4.653], [1.965, 9.03, 3.36], [8.865, 1.134, 11.015], [4.023, 11.051, 7.388], [5.844, 7.868, 3.496]], "Si": [[3.361, 4.14, 10.516], [6.612, 0.761, 4.738], [7.791, 1.386, 9.844], [9.594, 5.432, 1.859], [0.469, 0.964, 8.866], [4.55, 4.132, 2.099], [9.339, 1.627, 4.976], [8.964, 7.157, 10.042], [9.302, 7.225, 4.829], [4.07, 6.731, 0.807], [1.853, 8.591, 1.756], [8.658, 10.069, 3.688]], "Sr": [[5.414, 2.183, 8.101], [7.475, 8.081, 1.609], [5.736, 6.902, 8.965], [10.069, 10.01, 11.018], [1.95, 3.518, 6.81], [1.154, 6.34, 3.789], [0.652, 11.124, 3.488], [10.655, 2.715, 0.314], [7.688, 4.315, 4.145], [0.526, 8.663, 7.566], [7.039, 4.641, 0.11], [8.562, 10.784, 7.27], [0.741, 6.149, 10.937], [6.7, 1.433, 1.579], [4.59, 10.053, 2.443]]}}, "structure_relaxed_by_dft": {"cubic_cell_side_angstrom": 11.102, "positions_angstrom": {"Al": [[2.436, 0.292, 6.413], [6.75, 7.539, 5.038], [3.889, 2.314, 4.419], [2.539, 2.282, 1.458], [2.584, 9.003, 5.043], [6.538, 9.72, 10.222], [3.987, 7.273, 6.419], [8.151, 5.392, 7.326], [4.576, 6.634, 3.678], [9.646, 2.792, 7.684], [4.93, 9.888, 6.255], [3.593, 9.619, 8.535], [0.371, 3.343, 3.293], [2.116, 10.869, 11.028], [5.172, 4.757, 6.314]], "N": [[7.696, 1.963, 5.06], [3.507, 3.025, 2.794], [3.961, 5.745, 2.229], [8.312, 8.573, 4.466], [3.34, 8.218, 1.1], [8.096, 6.406, 5.78], [3.04, 8.601, 7.091], [9.198, 6.268, 0.434], [7.942, 8.519, 10.195]], "O": [[9.572, 4.425, 7.28], [1.375, 10.161, 5.704], [10.579, 10.802, 8.516], [4.086, 5.776, 7.225], [4.585, 3.821, 0.411], [5.607, 6.738, 0.276], [6.331, 10.241, 0.781], [3.199, 0.747, 0.883], [0.821, 0.825, 10.44], [6.103, 3.91, 2.405], [3.246, 5.827, 10.623], [10.912, 2.488, 8.862], [9.506, 11.044, 4.726], [6.576, 4.527, 7.326], [3.273, 7.242, 4.779], [4.421, 3.25, 5.861], [6.349, 10.946, 6.077], [2.053, 3.504, 0.135], [2.305, 9.898, 9.614], [5.632, 8.182, 6.322], [0.942, 2.069, 2.184], [8.261, 1.975, 8.362], [3.599, 3.592, 8.996], [7.061, 0.019, 9.235], [8.654, 4.037, 1.794], [10.048, 2.408, 3.781], [11.078, 4.702, 2.035], [10.125, 1.755, 6.363], [3.998, 10.009, 4.804], [10.772, 7.434, 5.363], [5.545, 5.75, 4.889], [5.138, 9.201, 9.242], [9.316, 6.237, 3.305], [0.714, 7.423, 1.616], [9.395, 9.976, 2.304], [6.645, 2.379, 10.376], [5.257, 1.252, 3.981], [10.42, 7.526, 9.451], [8.082, 6.083, 9.006], [2.528, 1.499, 5.165], [1.191, 9.962, 1.132], [1.668, 1.112, 7.772], [7.188, 10.836, 3.548], [1.083, 4.134, 4.629], [1.927, 8.972, 3.356], [8.856, 1.108, 10.969], [3.998, 11.026, 7.371], [5.824, 7.848, 3.479]], "Si": [[3.362, 4.138, 10.467], [6.591, 0.766, 4.741], [7.772, 1.381, 9.803], [9.556, 5.396, 1.842], [0.465, 0.958, 8.84], [4.536, 4.125, 2.089], [9.323, 1.614, 4.972], [8.912, 7.148, 10.021], [9.277, 7.182, 4.828], [4.053, 6.731, 0.803], [1.83, 8.565, 1.747], [8.641, 10.03, 3.711]], "Sr": [[5.386, 2.13, 8.083], [7.461, 8.084, 1.614], [5.701, 6.902, 8.945], [10.058, 9.965, 10.991], [1.896, 3.469, 6.764], [1.141, 6.308, 3.749], [0.625, 11.08, 3.468], [10.627, 2.714, 0.292], [7.666, 4.304, 4.152], [0.526, 8.654, 7.56], [7.012, 4.643, 0.097], [8.516, 10.681, 7.273], [0.737, 6.118, 10.864], [6.888, 1.481, 1.628], [4.576, 10.092, 2.422]]}}, "run_times": ["melt and quench on the learned potential PET-MAD-S 1.6 (with VASP's single points, to correct its pressure), 6 runs (97 to 104 atoms): 7,102 to 10,450 s each on 4 vCPUs (AMD EPYC).", "r²SCAN+rVV10 relaxation in VASP, 6 runs (97 to 104 atoms): 353 to 974 s each on 16 vCPUs (AMD EPYC, Intel Xeon).", "r²SCAN response to a field in VASP, 4 runs (97 to 102 atoms): 1,042 to 1,451 s each on 16 vCPUs (AMD EPYC).", "r²SCAN+rVV10 force constants in VASP, 4 runs (97 to 102 atoms): 403 to 619 s each on 16 vCPUs (AMD EPYC, Intel Xeon).", "r²SCAN+rVV10 elastic constants in VASP, 6 runs (97 to 104 atoms): 592 to 1,307 s each on 16 vCPUs (AMD EPYC, Intel Xeon).", "HSE06 levels in VASP, 4 runs (97 to 102 atoms): 141 to 295 s each on 16 vCPUs (AMD EPYC).", "r²SCAN optical spectrum in VASP, 4 runs (97 to 102 atoms): 340 to 524 s each on 16 vCPUs (AMD EPYC, Intel Xeon)."]}